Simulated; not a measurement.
{"formula": "C12H14CuN4O4", "space_group": "P2_1", "property": "Bader charges", "method": {"name": "r²SCAN+rVV10, with Bader's analysis of the density", "program": "our DFT code", "known_error": "In our tests on over 100 crystals, our DFT code's and VASP's mean charges of an element differed by 0.01 e in the median, and by about 0.3 e at most, in perchlorates, where our DFT code's match a calculation with all the electrons."}, "notes": ["Sites are numbered by element in the order of the structure's list, and are given only where an element's atoms differ by 0.05 e or more.", "A Bader charge is not an oxidation state: in a salt it's usually smaller, and in an alloy it also counts how the atoms share the space.", "Our own script averages the atoms' charges, and gives any maximum of the density on a bond between two like atoms of a non-metal or metalloid to those atoms.", "The remaining notes are on the crystal's structure and ground state.", "r²SCAN binds monovalent Cu in oxides too weakly against divalent Cu and the metal, by about 0.1 eV for each Cu atom in our test against measurement. So it makes Cu₂O unstable against CuO and Cu, though the real one is stable.", "Without a U, the gap in r²SCAN+rVV10 of a compound with moments on an open d shell can be several times too narrow.", "r²SCAN+rVV10 can choose the wrong magnetic order, or give one to a crystal that really has none."], "caution": "The crystal's structure or ground state is in some doubt; see the notes after the results.", "values": {"mean_charges_e": {"Cu": 1.16, "C": 0.65, "O": -1.25, "N": -1.31, "H": 0.09}, "charges_of_unlike_sites_e": {"C1": -0.03, "C2": 1.04, "C3": 0.43, "C4": 1.73, "C5": 0.34, "C6": 0.37, "C7": 0.37, "C8": 1.74, "C9": 0.34, "C10": 0.42, "C11": -0.03, "C12": 1.06, "O1": -1.28, "O2": -1.23, "O3": -1.22, "O4": -1.27, "H1": 0.05, "H2": 0.17, "H3": 0.05, "H4": 0.03, "H5": 0.1, "H6": 0.17, "H7": 0.11, "H8": 0.07, "H9": 0.14, "H10": 0.09, "H11": 0.05, "H12": 0.09, "H13": 0.15, "H14": 0.02}, "mean_basin_volumes_Å3": {"Cu": 12.1, "C": 8.8, "O": 15.7, "N": 12.1, "H": 6.0}}, "structure": {"cell": {"a": 7.416, "b": 9.411, "c": 9.482, "beta": 89.95}, "sites": [["Cu", "2a", 0.2348, 0.0023, 0.2477], ["C", "2a", 0.0009, 0.1918, 0.7074], ["C", "2a", 0.098, 0.6798, 0.7937], ["C", "2a", 0.0882, 0.497, 0.9336], ["C", "2a", 0.1801, 0.0732, 0.5188], ["C", "2a", 0.191, 0.158, 0.656], ["C", "2a", 0.2442, 0.5671, 0.9617], ["C", "2a", 0.2708, 0.4046, 0.5657], ["C", "2a", 0.329, 0.9117, 0.9799], ["C", "2a", 0.3902, 0.7913, 0.8795], ["C", "2a", 0.414, 0.4927, 0.5878], ["C", "2a", 0.4534, 0.841, 0.7361], ["C", "2a", 0.4615, 0.3035, 0.7122], ["O", "2a", 0.1276, 0.9485, 0.5275], ["O", "2a", 0.2595, 0.8654, 0.0942], ["O", "2a", 0.223, 0.1368, 0.4045], ["O", "2a", 0.3567, 0.0376, 0.95], ["N", "2a", 0.0026, 0.0679, 0.1716], ["N", "2a", 0.2497, 0.6817, 0.8726], ["N", "2a", 0.3033, 0.2851, 0.6448], ["N", "2a", 0.4675, 0.929, 0.3198], ["H", "2a", 0.005, 0.2371, 0.8128], ["H", "2a", 0.067, 0.7568, 0.7127], ["H", "2a", 0.067, 0.7656, 0.364], ["H", "2a", 0.0762, 0.5932, 0.2875], ["H", "2a", 0.0356, 0.4017, 0.9806], ["H", "2a", 0.1497, 0.4161, 0.5041], ["H", "2a", 0.2572, 0.0907, 0.734], ["H", "2a", 0.3416, 0.8697, 0.6674], ["H", "2a", 0.3524, 0.5475, 0.0347], ["H", "2a", 0.4391, 0.5965, 0.5443], ["H", "2a", 0.5344, 0.7598, 0.6847], ["H", "2a", 0.5023, 0.7397, 0.9348], ["H", "2a", 0.4826, 0.7265, 0.2161], ["H", "2a", 0.4615, 0.4345, 0.2507]], "relaxed_in": "r²SCAN+rVV10", "starting_structure": "a measured one from the Crystallography Open Database"}, "ground_state": {"method": "r²SCAN+rVV10", "program": "our DFT code", "energy_above_hull_meV_per_atom": 204, "magnetic_order": "ferromagnetic", "kind_of_order_is_decided_in_this_method": false}, "notes_on_the_results": {"notes": ["The basins leave out 5% of the cell, where the density is under 0.001 electrons per bohr³.", "The remaining notes are on the crystal's structure and ground state.", "Its volume ends 7% smaller and its cell's b ends 6% shorter than in the measured structure from which it began. The calculation leaves out thermal and zero-point expansion.", "The magnetic order is undecided, since the lowest states are too close to rank with confidence. The spins lie 7.4 Å or more apart and hardly couple, so they would be paramagnetic at all but the lowest temperatures."]}, "run_times": {"this_property": ["Our DFT code, r²SCAN+rVV10 single point with Bader charges (70 atoms, 60 k-points, spin-polarised): 2.6 min on 16 vCPUs (AMD EPYC)."]}}